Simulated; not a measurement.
{"formula": "Mg2ZnN2", "space_group": "C2/m", "property": "large polarons", "method": {"name": "r²SCAN, by Fröhlich's model and Feynman's solution of it, from the band masses, the Born charges and the vibrations at Γ", "program": "dft", "known_error": "In our tests on six simple semiconductors and halides, the electrons' coupling lay within 20% of the value that follows from measurements in five (listed by Devreese, arXiv:cond-mat/0004497) and was half of it in CuCl (whose measured phonon we took from memory), and holes, edges of d or f bands and compounds of Pb, Bi or Po weren't tested."}, "notes": ["Masses are in electron masses, at the polar phonons' energy from each band edge, and α is the Fröhlich coupling. The model leaves out short-range forces, which can trap a carrier whatever its α.", "Here k is in the reciprocal vectors of the cell that is given."], "caution": "Some of these results are doubtful; see the notes after them.", "values": {"electron_frohlich_coupling": 0.657, "electron_polaron_binding_meV": 43, "electron_polaron_mass_m_e": 0.25, "hole_frohlich_coupling": null, "hole_polaron_binding_meV": null, "hole_polaron_mass_m_e": null, "mean_longitudinal_polar_phonon_meV": 65}, "structure": {"cell": {"a": 11.135, "b": 3.872, "c": 7.379, "beta": 123.53}, "sites": [["Mg", "4i", 0.0535, 0, 0.2299], ["Mg", "4i", 0.3368, 0, 0.999], ["Zn", "4i", 0.3595, 0, 0.3826], ["N", "4i", 0.18, 0, 0.0995], ["N", "4i", 0.476, 0, 0.6911]], "relaxed_in": "r²SCAN", "starting_structure": "a calculated one from the Alexandria database"}, "ground_state": {"method": "r²SCAN", "program": "dft", "energy_above_hull_meV_per_atom": 67, "magnetic_order": "none"}, "notes_on_the_results": {"notes": ["ε∞ is 5.31 and ε₀ is 11.2, and 1/ε∞ − 1/ε₀, as a mean over directions, is 0.0947. The longitudinal polar modes that screen most lie between 30 and 89 meV.", "Electrons, at Γ: the conductivity mass is 0.22, and α uses ⟨√m⟩² = 0.23. Summed over the polar modes, α is 0.66, and with a mean phonon of 66 meV the length √(ħ/2mω) is 16.1 Å. The polaron is bound by 43.5 meV, and its mass is 0.25.", "Holes, at a point near k = (0.27, 0.35, −0.39): the conductivity mass is 1.6, and α uses ⟨√m⟩² = 2.2. Summed over the polar modes, α is 2.02, and with a mean phonon of 66 meV the length √(ħ/2mω) is 5.1 Å. That is only a few atomic spacings, so the model's values are rough, and the carrier may well trap itself and hop. The polaron is bound by 137 meV, and its mass is 2.6. With the band's anisotropy, the coupling is taken to add to the polaron's mass as α = 2.44 would in a round band. By direction and band, the masses run from about 0.91 to 7.7 or more, so one mass stands for them only roughly. None of these numbers for the holes counts as a value, since in r²SCAN another valley at a point near k = (1, 0.31, 0), or a flat stretch of the band, lies within 0.05 eV of their edge, and the model leaves that out.", "With so narrow a calculated gap, ε∞ and a light band's mass can be far off, and the polarons' values with them.", "The remaining notes are on the crystal's structure and ground state.", "The crystal lies 67 meV per atom above another structure of this formula, one from our own calculations in space group I4/mmm.", "At its size, the gap in r²SCAN is typically 20 to 40% too narrow, by our tests, and can be under half the real one."]}, "run_times": {"this_property": ["r²SCAN DFPT Γ-point phonons, permittivity and Born charges with their ground state (10 atoms, 192 k-points, 720-point k-mesh for the density and further k-points of its own for the field's response): 69 s on 16 vCPUs (AMD EPYC).", "r²SCAN single point with band energies, 4 runs (10 atoms, 72 k-points): from 6 s (bands at 15 k-points) to 13 s (bands at 105 k-points) on 4 vCPUs (AMD EPYC), summing to 34 s.", "r²SCAN single point with band energies (10 atoms, 72 k-points, bands at 393 k-points): 7 s on 16 vCPUs (AMD EPYC).", "Together these used 23 vCPU-minutes."]}}